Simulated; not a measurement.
{"formula": "ScCrO3", "space_group": "Pnma", "property": "core-level shift in X-ray photoemission", "of": {"line": "O 1s", "reference": "IrO₂, in space group 136"}, "method": {"name": "r²SCAN without a U or spin–orbit coupling, with a core electron taken out of one atom in a supercell of 80 atoms, and the valence electrons relaxed (ΔSCF). Our own script subtracts the reference crystal's result", "program": "VASP 6.6.1, with our DFT code and pydefect 0.10.1 for a charged supercell's images", "known_error": "Our only tests on magnets were ten lines of Fe, Co, Ni, NiO, Co₃Sn₂S₂, CuBi₂O₄ and VN (to which r²SCAN gives moments), of which divalent Cu's lay 1.5 eV below the measured one, and the others from 0.7 below to 0.4 above, while in ionic oxides without moments most lines were about 1 eV too high."}, "notes": ["The spins were started in the crystal's antiferromagnetic order, but without its U. The reference, IrO₂, is calculated with no moments allowed, so any shift includes what the moments themselves do.", "The hole leaves the supercell charged. The screening part includes a correction of +0.38 eV for its periodic images, with the electrons' permittivity of 5.8 to 6.1 that our DFT code gives in PBEsol+U.", "Counted from the valence band's top, as the known error's measurements of such crystals are too, a shift tells as much of that top as of the atom's charge. Counted from the Fermi level, as most spectra are, the line would lie higher by up to that top's real distance from the conduction band. The top is r²SCAN's, whose error differs between kinds of state, so a small shift between two crystals with unlike tops may be the functional's.", "The sites of O are numbered as the structure lists them, and a value without a site is the mean over its atoms.", "A positive shift is a higher binding energy than the reference's. The initial-state part is from the level's depth in the ground state, and the screening part is positive where the hole is screened less well than in the reference. Satellites, vibrations and surfaces are left out.", "The level's depth is from the crystal's own cell, and the screening part from two runs of the supercell with the same settings, with the hole and without. There the hole's atom is a species of its own, and the others may have softer PAW files.", "The reference was calculated at its measured structure.", "The remaining notes are on the crystal's structure and ground state.", "In our tests on oxides, the gap in r²SCAN with a U missed measured ones by 0.5 eV on average, and was about as often too wide as too narrow.", "r²SCAN+U can choose the wrong magnetic order, or give one to a crystal that really has none."], "structure": {"cell": {"a": 5.359, "b": 7.403, "c": 5.026}, "sites": [["Sc", "4c", 0.0718, 0.25, 0.4748], ["Cr", "4a", 0, 0, 0], ["O", "4c", 0.4395, 0.25, 0.6388], ["O", "8d", 0.1911, 0.5701, 0.6847]], "relaxed_in": "r²SCAN+U (U = 1 eV on Cr)", "starting_structure": "a calculated one from the Materials Project"}, "values": {"binding_energy_from_the_valence_band_top_eV": 529.32, "binding_energy_shift_eV": -0.68, "initial_state_part_eV": -2.01, "screening_part_eV": 1.33, "binding_energy_from_the_valence_band_top_by_site_eV": {"O1": 529.3, "O2": 529.33}, "binding_energy_shift_by_site_eV": {"O1": -0.7, "O2": -0.67}, "initial_state_part_by_site_eV": {"O1": -2.05, "O2": -1.99}, "screening_part_by_site_eV": {"O1": 1.36, "O2": 1.32}, "counted_from": "the valence band's top", "reference_counted_from": "the Fermi level"}, "ground_state": {"method": "r²SCAN+U", "program": "our DFT code", "energy_above_hull_meV_per_atom": 23, "magnetic_order": "antiferromagnetic"}, "run_times": {"this_property": ["Our DFT code, PBEsol+U DFPT permittivity and Born charges with their ground state (20 atoms, 96 k-points, further k-points of its own for the field's response, spin-polarised): 54 s on 16 vCPUs (AMD EPYC).", "pydefect, image-charge correction: 2 s on 4 vCPUs (AMD EPYC).", "Its runs, timed or not, include those on its reference."]}}